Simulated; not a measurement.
{"step": "cyclo[C(CH2CH3)(SiI3)CHCHCHCH]* → cyclo[C(CH2CH3)(SiI2)CHCHCHCH]* + I*", "face": "CoSi₂(111)", "about": "Part of a network of reactions for the thermal atomic layer deposition of CoSi2 on itself. The slab was cut from the crystal at rev-vdW-DF2's lattice (a = 5.349 Å), and is 10.7 Å thick, with its lowest 50% of atoms held and Si outermost. In rev-vdW-DF2 it had the lowest surface energy of 18 endings of 9 low-index faces that aren't polar, each in its smallest cell, at chemical potentials midway between those of the film's equilibria with its two neighbouring solids. In rev-vdW-DF2's tests of this slab with Cl, CO and an adatom, a finer k-mesh than the energies' moved an energy of adsorption by up to 0.02 eV (1.6%), a wider cell (where the site was the same) by 0.01 eV (1.2%), and more held layers by 0.09 eV (7.5%), where the percentages are of those energies' mean size.", "method": "Plane-wave PAW DFT in our DFT code. rev-vdW-DF2 made the structures and vibrations, from starts that learned potentials proposed, and r²SCAN+rVV10, optB88-vdW and RPBE are single points on those structures. optB88-vdW is close kin to rev-vdW-DF2, so their agreement shows little, and RPBE has no dispersion, so it binds large fragments too weakly. A star marks what is adsorbed. Each fragment is alone in its cell on a clean face, where a film that grows is crowded and rough. Energies are electronic, with no zero-point energy unless they say so. The slab is Co48Si96, with its lowest 72 atoms held, in a cell of 1.49 nm² by 30 Å, with a dipole correction. Its k-mesh is 2×2 shifted for structures and 3×3 shifted for energies, which are extrapolated from a Gaussian smearing of 0.2 eV. Each energy had a search for lower electronic states. rev-vdW-DF2's also tested for a magnet, and the other methods have spin only where it found one. Wavenumbers are with the slab held still, so by the reduced mass the stretch of a bond to one of its atoms is too low, by up to about half where that atom is much the lighter. Reactants and products are each at their lowest found, and apart, from runs that aren't among those timed here. For a metal complex that any cycle doses, a whole silane, H2, O2, O3 and N2O, that is only among the forms in which it lands from the gas. Free molecules and solids were relaxed in rev-vdW-DF2 too, in cells and meshes of their own, and each method has one cutoff for them and the slab. Atoms count as bonded within 1.22 times the sum of their covalent radii plus 0.1 Å, and hollows of different stacking aren't told apart.", "search": "The learned potential PET-MAD began 18 scans and 40 guesses with the bonds half made, and refined the lowest, which it also tried at 24 other places. Another learned potential climbed from 32 copies of the lowest tops. DFT tried 3 of the lowest paths, and a lower one may exist. Moves between sites and conformers are taken to be faster than the step. One calculator jumped between all these structures, which is the likely cause of any warning on its trajectory's energy.", "known_errors": ["Against 15 barriers of small molecules on Ru, Rh, Ir and NiAl, derived from measurements (three are those of functionals that match molecular beams, one of them RPBE), the mean absolute error was 0.41 eV (46% of the mean size) in rev-vdW-DF2, 0.50 (55%) in r²SCAN+rVV10, 0.35 (39%) in optB88-vdW and 0.16 (18%) in RPBE. On average rev-vdW-DF2 put the 7 from the gas 0.56 eV (77%) too low, the 5 splittings on the surface 0.29 eV (31%) too low and the 3 recombinations 0.28 eV (22%) too high. In rev-vdW-DF2, 29 differences between them of over 0.2 eV (0.87 on average) were 58% off, and 86% had the right sign. So rev-vdW-DF2 missed our pass mark (0.2 eV and 25%, with differences under 50% off and 85% right in sign). RPBE met it. Trends between faces are barely tested. No measured case had a halogen, a precursor or a large ligand, or was on Mo or a silicide.", "A random 162 steps were searched again on PET-MAD alone, about three times as hard and from another seed. In rev-vdW-DF2 its top was over 0.1 eV lower (about 14% of a typical barrier) in 24, and that much higher in 11. Only 10 of the lower ones were converged saddles that lead to the products, and those were at most 0.5 eV lower.", "As a test of the program alone, VASP made r²SCAN+rVV10 single points on the same structures for 1099 steps of smaller fragments without spin. Its barriers differed from our DFT code's by a mean 0.004 eV (0.6% of their mean size), and by at most 0.03."], "outcome": "The top is a saddle that was converged on DFT's forces, with a negative curvature along its mode. DFT relaxations from its two sides gave the structures before and after it. Those could stop at 0.05 eV/Å, so either may be a shelf and no true minimum.", "top_above_the_reactants_eV": {"rev-vdW-DF2": 0.39, "r²SCAN+rVV10": 0.37, "optB88-vdW": 0.47, "RPBE": 0.71, "range": "0.34 eV, 70% of their mean size (0.10 eV without RPBE)"}, "top_above_the_free_molecule_eV": {"rev-vdW-DF2": -0.41, "r²SCAN+rVV10": -0.46, "optB88-vdW": -0.49, "RPBE": 1.04, "range": "1.53 eV, 255% of their mean size (0.08 eV without RPBE)", "signs": "differ, but only by RPBE's"}, "reaction_energy_eV": {"rev-vdW-DF2": -1.49, "r²SCAN+rVV10": -1.9, "optB88-vdW": -1.15, "RPBE": -0.47, "range": "1.43 eV, 114% of their mean size (0.75 eV without RPBE)", "signs": "agree"}, "rates": {"about": "By transition-state theory, at kT/h over the highest in free energy of the top and the two sides, with no tunnelling, diffusion or count of equivalent paths. Where two fragments meet, a constant is per site, and is to be multiplied by both coverages. The adsorbate's atoms vibrate harmonically on a rigid slab, with imaginary modes and those under 50 cm⁻¹ raised to that, which understates the entropy of what is loosely bound.", "°C": [200, 300, 400], "forward": {"rev-vdW-DF2_zero_point_change_to_the_top_eV": -0.03, "rev-vdW-DF2_prefactor_over_the_top_at_300_°C_per_s": "5.3e+12", "log10_rate_constant_per_s": {"rev-vdW-DF2": [8.9, 9.6, 10.1], "r²SCAN+rVV10": [9.0, 9.7, 10.2], "optB88-vdW": [8.0, 8.8, 9.4], "RPBE": [5.5, 6.8, 7.7], "range": [3.5, 2.9, 2.5], "range_without_RPBE": [1.0, 0.9, 0.8]}}, "backward": {"rev-vdW-DF2_zero_point_change_to_the_top_eV": 0.01, "rev-vdW-DF2_prefactor_over_the_top_at_300_°C_per_s": "5.6e+13", "log10_rate_constant_per_s": {"rev-vdW-DF2": [-6.5, -2.9, -0.4], "r²SCAN+rVV10": [-10.7, -6.3, -3.3], "optB88-vdW": [-3.8, -0.7, 1.5], "RPBE": [1.0, 3.3, 4.9], "range": [11.7, 9.6, 8.2], "range_without_RPBE": [6.9, 5.6, 4.8]}}, "from_the_gas": {"about": "Of an ideal gas that is trapped at every collision, and then either leaves or takes this step, on 15 sites a nm².", "collisions_per_site_and_s_at_10_Pa": [3600.0, 3300.0, 3000.0], "log10_chance_per_collision": {"rev-vdW-DF2": [-1.8, -2.3, -2.7], "r²SCAN+rVV10": [-1.3, -2.0, -2.4], "optB88-vdW": [-1.0, -1.7, -2.2], "RPBE": [-17.2, -15.1, -13.6], "range": [16.2, 13.4, 11.4], "range_without_RPBE": [0.8, 0.6, 0.5]}}}, "in_rev-vdW-DF2": {"apart": {"cyclo[C(CH2CH3)(SiI3)CHCHCHCH]*": "no bond to the slab", "cyclo[C(CH2CH3)(SiI2)CHCHCHCH]*": "Si to 1 Co and 3 Si; I to 1 Si; C to 1 Co; C to 1 Si", "I*": "I to 1 Co and 1 Si"}, "along_the_path": {"before": {"eV_against_the_top_on_the_structures_mesh": -0.41, "parting_Si9–I10_Å": 2.51, "bonded": "no bond to the slab"}, "top": {"eV_against_the_top_on_the_structures_mesh": 0.0, "parting_Si9–I10_Å": 2.95, "bonded": "I to 1 Co and 1 Si; I to 1 Si"}, "after": {"eV_against_the_top_on_the_structures_mesh": -0.57, "parting_Si9–I10_Å": 3.76, "bonded": "Si to 1 Si; I to 1 Co and 1 Si; I to 1 Si"}}, "at_the_top": {"bonds_to_the_slab_Å": {"I10–Co(s)": [2.63], "I10–Si(s)": [2.84], "I12–Si(s)": [2.88]}, "own_bonds_Å": {"C1–C5": 1.53, "C5–C8": 1.54, "C8–Si9": 1.98, "Si9–I10": 2.95, "Si9–I11": 2.52, "Si9–I12": 2.59, "C8–C13": 1.49, "C13–C15": 1.37, "C15–C17": 1.45, "C8–C19": 1.49, "C17–C19": 1.36}, "bader_charge_e": -0.14, "bader_charges_e": {"C1": 0.04, "C5": 0.06, "C8": -0.54, "Si9": 1.26, "I10": -0.17, "I11": -0.43, "I12": -0.3, "C13": -0.07, "C15": -0.03, "C17": -0.04, "C19": -0.08}, "work_function_eV": {"clean": 5.15, "with_it": 4.72}, "d_band_centre_of_the_bonded_atoms_when_clean_eV": -1.25, "largest_move_of_a_slab_atom_Å": 0.13, "wavenumbers_cm-1": "32i 17 22 25 39 41 54 58 62 69 72 93 109 113 132 138 182 210 263 309 334 346 407 565 581 704 720 772 776 803 848 898 911 943 997 1008 1045 1052 1070 1166 1168 1259 1294 1304 1360 1369 1419 1436 1441 1452 1527 2928 2950 2966 3018 3021 3096 3109 3119 3139", "structure_Å": "C1 0.00 0.00 5.03; H2 0.59 0.14 5.95; H3 0.32 0.75 4.29; H4 -1.05 0.19 5.27; C5 0.17 -1.42 4.48; H6 -0.45 -1.53 3.57; H7 -0.21 -2.15 5.22; C8 1.63 -1.73 4.14; Si9 1.71 -3.59 3.47; I10 -0.75 -4.36 2.04; I11 1.21 -5.11 5.42; I12 4.16 -4.18 2.86; C13 2.65 -1.75 5.22; H14 2.51 -2.26 6.17; C15 3.75 -1.04 4.81; H16 4.66 -0.90 5.38; C17 3.50 -0.50 3.49; H18 4.20 0.12 2.93; C19 2.26 -0.89 3.08; H20 1.76 -0.62 2.15; Co(s) -0.41 -4.49 -0.56; Si(s) -2.72 -4.50 0.00; Si(s) 3.95 -4.48 0.00"}}, "notes": ["cyclo[C(CH2CH3)(SiI3)CHCHCHCH]* is taken as it lands from the gas, with no full bond from its Si to the slab. A form with one may be much lower, and may be the one in which it lands on another face.", "Whatever has over nine atoms other than H is in a wider cell than the rest. Each energy is taken against its own cell's clean slab.", "In RPBE the reactant lies above the free molecule at this structure, so that method's rates here mean little."], "run_times": ["a search for a fragment's poses with the learned potential PET-MAD (164 atoms): 1,494 s on 16 vCPUs (AMD EPYC).", "a search for a step's saddles with the learned potential PET-MAD (164 atoms): 6,543 s on 16 vCPUs (Intel Xeon).", "rev-vdW-DF2 search for a saddle and its ends in our DFT code, with the learned potential PET-MAD choosing the steps, 2 runs (164 atoms): 1,158 to 2,206 s each on 16 vCPUs (AMD EPYC).", "rev-vdW-DF2 relaxation of a slab in our DFT code (144 atoms): 66 s on 16 vCPUs (AMD EPYC).", "rev-vdW-DF2 single point on a slab in our DFT code, with a search for lower electronic states, 3 runs (144 to 164 atoms): 41 to 783 s each on 16 vCPUs (AMD EPYC).", "r²SCAN+rVV10 single point on a slab in our DFT code, with a search for lower electronic states, 2 runs (144 to 164 atoms): 256 to 1,067 s each on 16 vCPUs (AMD EPYC, Intel Xeon).", "optB88-vdW single point on a slab in our DFT code, with a search for lower electronic states, 2 runs (144 to 164 atoms): 76 to 263 s each on 16 vCPUs (AMD EPYC, Intel Xeon).", "RPBE single point on a slab in our DFT code, with a search for lower electronic states, 2 runs (144 to 164 atoms): 65 to 177 s each on 16 vCPUs (AMD EPYC, Intel Xeon).", "searches for saddles and their ends with a learned potential, and not DFT (164 atoms): 48 s on one shared H100.", "rev-vdW-DF2 force constants of an adsorbate by finite differences in our DFT code, 4 runs (164 atoms): 901 to 1,289 s each on 16 vCPUs (AMD EPYC, Intel Xeon)."]}